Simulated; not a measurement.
{"formula": "NaCoO2", "space_group": "P6_3/mmc", "property": "electronic permittivity and Born charges", "method": {"name": "HSE06 perturbation theory, with the ions held, on the structure from r²SCAN+U (U = 2.3 eV on Co)", "program": "dft", "known_error": "In our tests of HSE06 on 19 crystals without moments, the electronic permittivity was typically 2% from the measured one, and at worst 35% too low."}, "notes": ["The indices and the reflectance, at normal incidence, hold well below the gap and above the vibrations, and the polarisability is by Clausius and Mossotti's relation. A single permittivity is a mean over directions, and the single index and the reflectance follow from the mean electronic permittivity. The principal indices are listed lowest first, and the birefringence is their spread.", "Tensors have x along a and y in the plane of a and b, and a Born tensor is that of the atom at its site's listed position, with a row for each direction of the field.", "The structure's stability wasn't tested in HSE06.", "The remaining notes are on the crystal's structure and ground state.", "A real form can lie above another if it is made at high pressure or temperature. DFT can also misrank two forms, as r²SCAN puts rutile above anatase, and hcp Co above bcc.", "In a compound of low-spin Fe, Co or Ni without moments, the gap in r²SCAN+U can be too wide as well as too narrow."], "values": {"electronic_permittivity": 4.51, "refractive_index": 2.12, "principal_refractive_indices": [1.753, 2.286, 2.286], "birefringence": 0.533, "reflectance_below_the_gap": 0.129, "electronic_polarisability_Å3_per_formula_unit": 4.81, "electronic_permittivity_tensor": [[5.23, 0, 0], [0, 5.23, 0], [0, 0, 3.07]], "born_charges_e": [{"site": "Na", "mean": 1.15, "tensor": [[0.97, 0, 0], [0, 0.97, 0], [0, 0, 1.53]]}, {"site": "Co", "mean": 2.39, "tensor": [[3.15, 0, 0], [0, 3.15, 0], [0, 0, 0.88]]}, {"site": "O", "mean": -1.77, "tensor": [[-2.06, 0, 0], [0, -2.06, 0], [0, 0, -1.2]]}]}, "structure": {"cell": {"a": 2.874, "c": 10.458}, "sites": [["Na", "2c", "1/3", "2/3", 0.25], ["Co", "2a", 0, 0, 0], ["O", "4f", "1/3", "2/3", 0.5951]], "relaxed_in": "r²SCAN+U (U = 2.3 eV on Co)", "starting_structure": "a calculated one from the Materials Project"}, "ground_state": {"method": "r²SCAN+U", "program": "dft", "energy_above_hull_meV_per_atom": 13, "magnetic_order": "none"}, "notes_on_the_results": {"notes": ["The remaining notes are on the crystal's structure and ground state.", "The crystal lies 13 meV per atom above another structure of this formula, one from the Materials Project in space group R-3m."]}, "run_times": {"this_property": ["HSE06 single point (8 atoms, 72 k-points): 5 s on 16 vCPUs (Intel Xeon).", "HSE06 DFPT permittivity and Born charges with their ground state (8 atoms, 72 k-points, further k-points of its own for the field's response): 27 s on 16 vCPUs (Intel Xeon).", "Together these used 8.5 vCPU-minutes."]}}